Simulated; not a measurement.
{"formula": "K3NpV2S6", "space_group": "C2/m", "property": "Bader charges", "method": {"name": "r²SCAN, with Bader's analysis of the density", "program": "our DFT code", "known_error": "In our tests on over 100 crystals, our DFT code's and VASP's mean charges of an element differed by 0.01 e in the median, and by about 0.3 e at most, in perchlorates, where our DFT code's match a calculation with all the electrons."}, "notes": ["A Bader charge is not an oxidation state: in a salt it's usually smaller, and in an alloy it also counts how the atoms share the space.", "Our own script averages the atoms' charges, and gives any maximum of the density on a bond between two like atoms of a non-metal or metalloid to those atoms.", "Electrons between the atoms, as in an electride, count as an atom's unless the density has a maximum there.", "The values leave out spin–orbit coupling.", "The remaining notes are on the crystal's structure and ground state.", "A partly filled 5f shell has several states in r²SCAN, and a calculation can end in one that is up to 0.1 eV per atom above the lowest, with another gap and another ranking of the magnetic orders.", "The ground state's moments on neptunium are the spins alone, without the orbital moments that spin–orbit coupling brings. The real moments on neptunium, and their order, may be quite different, or they may vanish.", "Without a U, r²SCAN can turn an insulating sulfide or selenide with moments into a metal, as r²SCAN did GaV₄S₈ in our tests, though most such metals had no gap in HSE06 either.", "r²SCAN can give a metal moments that are too large, or that the real one lacks, and can choose the wrong order."], "caution": "The crystal's structure or ground state is in some doubt; see the notes after the results.", "values": {"mean_charges_e": {"K": 0.8, "Np": 1.99, "V": 1.48, "S": -1.22}, "mean_basin_volumes_Å3": {"K": 20.4, "Np": 19.2, "V": 10.9, "S": 28.4}}, "structure": {"cell": {"a": 6.599, "b": 11.43, "c": 7.559, "beta": 107}, "sites": [["K", "2a", 0, 0, 0], ["K", "4g", 0, 0.3362, 0], ["Np", "2d", 0, 0.5, 0.5], ["V", "4h", 0, 0.1669, 0.5], ["S", "4i", 0.2094, 0, 0.6885], ["S", "8j", 0.2401, 0.3233, 0.6895]], "relaxed_in": "r²SCAN", "starting_structure": "a calculated one from the Alexandria database"}, "ground_state": {"method": "r²SCAN", "program": "our DFT code", "energy_above_hull_meV_per_atom": 22, "magnetic_order": "ferromagnetic", "kind_of_order_is_decided_in_this_method": false}, "notes_on_the_results": {"notes": ["The remaining notes are on the crystal's structure and ground state.", "The magnetic order is undecided, since the lowest states are too close to rank with confidence.", "The ground state's Fermi level lies about 0.1 eV below a gap of about 0.7 eV, with 1 hole between them for every 12 atoms. r²SCAN puts the filled 5f levels of neptunium too high and the empty ones too low, which can close a gap, and then makes its magnetic order unreliable."]}, "run_times": {"this_property": ["Our DFT code, r²SCAN single point with Bader charges (12 atoms, 384 k-points, spin-polarised): 71 s on 16 vCPUs (Intel Xeon)."]}}